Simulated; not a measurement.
{"series": "Wet etching by NH₂OH, by its O, with 3 further water molecules: Si(NH₂)₃ bound to N", "what_changes": "the group that leaves", "about": "These values are gathered from the members' own records, and the series may have further members that aren't given here. A pair of members is compared in the methods that have both. The methods disagree on it if two put it in opposite orders, each by more than any stated margin, and it's otherwise too close to tell if one is within that margin. Signs are counted likewise. A percentage is null where the mean size is within the margin. Agreement between methods doesn't show that they're right.", "quantities": [{"quantity": "the free-energy barrier at 25 °C, in kJ/mol, as the largest rise from the separate reactants, their complex or an intermediate", "methods_and_checks": ["Each cluster is a free molecule, whose name gives the bond that breaks after a dash, or as atoms 1 and 2 of its SMILES, and one step's rate isn't a film's etch rate. The functionals' values are def2-TZVPD single points by PySCF 2.15.1, in SMD water unless another continuum is named, on B3LYP-D4's structures, which a learned potential proposed, and with B3LYP-D4's vibrations. Any CCSD(T) is Psi4 1.11's DLPNO, with MP2's correction to the basis limit and ωB97M-V's solvation. The separate reactants are the cluster alone, and the etchant with its waters, each at 1 mol/L but for water, which is pure. Every method's barrier is along the path whose top is the lowest found by ωB97M-V, though it may start from a minimum beside that path, and every method's highest free energy is on that same path, which needn't be the lowest by the other methods. These calculations missed their check against measurements. ωB97M-V's barriers are 13 kJ/mol (17%) off on average for molecules in water, and order 49 of 53 clearly different pairs rightly, but its differences are about as far off as the measured ones are large. Against films' etch rates it's 27 kJ/mol (30%) off for Si, Ge and their compounds, and 44 (54%) too low for metals' oxides. It orders only 24 of 35 clear pairs of films rightly, and wrongly makes nitride faster than silica in dilute HF, and Ge slower than Si in H₂O₂."], "members": [{"member": "Si(NH₂)₃–NH₂", "note": "Associative.", "ωB97M-V": 63.3, "PBE0-D3(BJ)": 60.3, "r²SCAN-D4": 51.7, "LC-ωPBE-D3(BJ)": 61.8, "CCSD(T)": 68.8, "ωB97M-V in C-PCM": 76.5}, {"member": "Si(NH₂)₃–NHSiH₃", "note": "Associative.", "ωB97M-V": 71.0, "PBE0-D3(BJ)": 63.6, "r²SCAN-D4": 57.5, "LC-ωPBE-D3(BJ)": 66.6, "ωB97M-V in C-PCM": 88.1}, {"member": "Si(NH₂)₃–N(SiH₃)₂", "note": "Associative. Its record lists a doubt.", "ωB97M-V": 71.5, "PBE0-D3(BJ)": 66.4, "r²SCAN-D4": 60.5, "LC-ωPBE-D3(BJ)": 73.9, "ωB97M-V in C-PCM": 85.5}], "agreement": {"margin": 4.0, "all methods": {"on_each_member's_sign": {"agree": 3, "disagree": 0}, "on_each_pair's_order": {"agree": 1, "disagree": 0, "too_close_to_tell": 2}}, "PBE0-D3(BJ) against ωB97M-V": {"on_each_member's_sign": {"agree": 3, "disagree": 0}, "on_each_pair's_order": {"agree": 1, "disagree": 0, "too_close_to_tell": 2}, "mean_difference": -5.17, "mean_absolute_difference_as_percent_of_the_mean_size": 7.5, "mean_absolute_difference_in_changes_between_members_as_percent_of_their_mean_size": 53.7}, "r²SCAN-D4 against ωB97M-V": {"on_each_member's_sign": {"agree": 3, "disagree": 0}, "on_each_pair's_order": {"agree": 2, "disagree": 0, "too_close_to_tell": 1}, "mean_difference": -12.0, "mean_absolute_difference_as_percent_of_the_mean_size": 17.5, "mean_absolute_difference_in_changes_between_members_as_percent_of_their_mean_size": 30.5}, "LC-ωPBE-D3(BJ) against ωB97M-V": {"on_each_member's_sign": {"agree": 3, "disagree": 0}, "on_each_pair's_order": {"agree": 2, "disagree": 0, "too_close_to_tell": 1}, "mean_difference": -1.17, "mean_absolute_difference_as_percent_of_the_mean_size": 4.0, "mean_absolute_difference_in_changes_between_members_as_percent_of_their_mean_size": 82.9}, "ωB97M-V in C-PCM against ωB97M-V": {"on_each_member's_sign": {"agree": 3, "disagree": 0}, "on_each_pair's_order": {"agree": 2, "disagree": 0, "too_close_to_tell": 1}, "mean_difference": 14.8, "mean_absolute_difference_as_percent_of_the_mean_size": 21.5, "mean_absolute_difference_in_changes_between_members_as_percent_of_their_mean_size": 47.6}}}, {"quantity": "the path's highest free energy above the separate reactants at 25 °C, in kJ/mol", "methods_and_checks": ["Each cluster is a free molecule, whose name gives the bond that breaks after a dash, or as atoms 1 and 2 of its SMILES, and one step's rate isn't a film's etch rate. The functionals' values are def2-TZVPD single points by PySCF 2.15.1, in SMD water unless another continuum is named, on B3LYP-D4's structures, which a learned potential proposed, and with B3LYP-D4's vibrations. Any CCSD(T) is Psi4 1.11's DLPNO, with MP2's correction to the basis limit and ωB97M-V's solvation. The separate reactants are the cluster alone, and the etchant with its waters, each at 1 mol/L but for water, which is pure. Every method's barrier is along the path whose top is the lowest found by ωB97M-V, though it may start from a minimum beside that path, and every method's highest free energy is on that same path, which needn't be the lowest by the other methods. These calculations missed their check against measurements. ωB97M-V's barriers are 13 kJ/mol (17%) off on average for molecules in water, and order 49 of 53 clearly different pairs rightly, but its differences are about as far off as the measured ones are large. Against films' etch rates it's 27 kJ/mol (30%) off for Si, Ge and their compounds, and 44 (54%) too low for metals' oxides. It orders only 24 of 35 clear pairs of films rightly, and wrongly makes nitride faster than silica in dilute HF, and Ge slower than Si in H₂O₂."], "members": [{"member": "Si(NH₂)₃–NH₂", "ωB97M-V": 63.3, "PBE0-D3(BJ)": 60.3, "r²SCAN-D4": 51.7, "LC-ωPBE-D3(BJ)": 61.8, "CCSD(T)": 68.8, "ωB97M-V in C-PCM": 76.5}, {"member": "Si(NH₂)₃–NHSiH₃", "ωB97M-V": 71.0, "PBE0-D3(BJ)": 63.6, "r²SCAN-D4": 57.5, "LC-ωPBE-D3(BJ)": 66.6, "ωB97M-V in C-PCM": 88.1}, {"member": "Si(NH₂)₃–N(SiH₃)₂", "ωB97M-V": 71.5, "PBE0-D3(BJ)": 66.4, "r²SCAN-D4": 59.2, "LC-ωPBE-D3(BJ)": 68.6, "ωB97M-V in C-PCM": 85.5}], "agreement": {"margin": 4.0, "all methods": {"on_each_member's_sign": {"agree": 3, "disagree": 0}, "on_each_pair's_order": {"agree": 1, "disagree": 0, "too_close_to_tell": 2}}, "PBE0-D3(BJ) against ωB97M-V": {"on_each_member's_sign": {"agree": 3, "disagree": 0}, "on_each_pair's_order": {"agree": 1, "disagree": 0, "too_close_to_tell": 2}, "mean_difference": -5.17, "mean_absolute_difference_as_percent_of_the_mean_size": 7.5, "mean_absolute_difference_in_changes_between_members_as_percent_of_their_mean_size": 53.7}, "r²SCAN-D4 against ωB97M-V": {"on_each_member's_sign": {"agree": 3, "disagree": 0}, "on_each_pair's_order": {"agree": 2, "disagree": 0, "too_close_to_tell": 1}, "mean_difference": -12.5, "mean_absolute_difference_as_percent_of_the_mean_size": 18.2, "mean_absolute_difference_in_changes_between_members_as_percent_of_their_mean_size": 23.2}, "LC-ωPBE-D3(BJ) against ωB97M-V": {"on_each_member's_sign": {"agree": 3, "disagree": 0}, "on_each_pair's_order": {"agree": 2, "disagree": 0, "too_close_to_tell": 1}, "mean_difference": -2.93, "mean_absolute_difference_as_percent_of_the_mean_size": 4.3, "mean_absolute_difference_in_changes_between_members_as_percent_of_their_mean_size": 35.4}, "ωB97M-V in C-PCM against ωB97M-V": {"on_each_member's_sign": {"agree": 3, "disagree": 0}, "on_each_pair's_order": {"agree": 2, "disagree": 0, "too_close_to_tell": 1}, "mean_difference": 14.8, "mean_absolute_difference_as_percent_of_the_mean_size": 21.5, "mean_absolute_difference_in_changes_between_members_as_percent_of_their_mean_size": 47.6}}}, {"quantity": "the free energy of the whole reaction with the neutral reagent, between separate molecules with no explicit water at 25 °C, in kJ/mol", "methods_and_checks": ["Each cluster is a free molecule, whose name gives the bond that breaks after a dash, or as atoms 1 and 2 of its SMILES, and one step's rate isn't a film's etch rate. The functionals' values are def2-TZVPD single points by PySCF 2.15.1, in SMD water unless another continuum is named, on B3LYP-D4's structures, which a learned potential proposed, and with B3LYP-D4's vibrations. Any CCSD(T) is Psi4 1.11's DLPNO, with MP2's correction to the basis limit and ωB97M-V's solvation. The separate reactants are the cluster alone, and the etchant with its waters, each at 1 mol/L but for water, which is pure.", "Against eight measured equilibria, ωB97M-V's net reactions are 28 kJ/mol (109%) too favourable for the four in which HF replaces a borate's OH, and 6 (47%) off on average for the rest."], "members": [{"member": "Si(NH₂)₃–NH₂", "ωB97M-V": -39.0, "PBE0-D3(BJ)": -35.1, "r²SCAN-D4": -40.8, "LC-ωPBE-D3(BJ)": -35.4, "CCSD(T)": -38.3, "ωB97M-V in C-PCM": -39.5}, {"member": "Si(NH₂)₃–NHSiH₃", "ωB97M-V": -27.7, "PBE0-D3(BJ)": -22.9, "r²SCAN-D4": -29.2, "LC-ωPBE-D3(BJ)": -22.6, "CCSD(T)": -26.0, "ωB97M-V in C-PCM": -28.1}, {"member": "Si(NH₂)₃–N(SiH₃)₂", "ωB97M-V": -27.6, "PBE0-D3(BJ)": -22.2, "r²SCAN-D4": -30.2, "LC-ωPBE-D3(BJ)": -20.0, "CCSD(T)": -27.6, "ωB97M-V in C-PCM": -28.0}], "agreement": {"margin": 4.0, "all methods": {"on_each_member's_sign": {"agree": 3, "disagree": 0}, "on_each_pair's_order": {"agree": 2, "disagree": 0, "too_close_to_tell": 1}}, "PBE0-D3(BJ) against ωB97M-V": {"on_each_member's_sign": {"agree": 3, "disagree": 0}, "on_each_pair's_order": {"agree": 2, "disagree": 0, "too_close_to_tell": 1}, "mean_difference": 4.7, "mean_absolute_difference_as_percent_of_the_mean_size": 15.0, "mean_absolute_difference_in_changes_between_members_as_percent_of_their_mean_size": 13.2}, "r²SCAN-D4 against ωB97M-V": {"on_each_member's_sign": {"agree": 3, "disagree": 0}, "on_each_pair's_order": {"agree": 2, "disagree": 0, "too_close_to_tell": 1}, "mean_difference": -1.97, "mean_absolute_difference_as_percent_of_the_mean_size": 6.3, "mean_absolute_difference_in_changes_between_members_as_percent_of_their_mean_size": 9.6}, "LC-ωPBE-D3(BJ) against ωB97M-V": {"on_each_member's_sign": {"agree": 3, "disagree": 0}, "on_each_pair's_order": {"agree": 2, "disagree": 0, "too_close_to_tell": 1}, "mean_difference": 5.43, "mean_absolute_difference_as_percent_of_the_mean_size": 17.3, "mean_absolute_difference_in_changes_between_members_as_percent_of_their_mean_size": 35.1}, "CCSD(T) against ωB97M-V": {"on_each_member's_sign": {"agree": 3, "disagree": 0}, "on_each_pair's_order": {"agree": 2, "disagree": 0, "too_close_to_tell": 1}, "mean_difference": 0.8, "mean_absolute_difference_as_percent_of_the_mean_size": 2.5, "mean_absolute_difference_in_changes_between_members_as_percent_of_their_mean_size": 14.9}, "ωB97M-V in C-PCM against ωB97M-V": {"on_each_member's_sign": {"agree": 3, "disagree": 0}, "on_each_pair's_order": {"agree": 2, "disagree": 0, "too_close_to_tell": 1}, "mean_difference": -0.433, "mean_absolute_difference_as_percent_of_the_mean_size": 1.4, "mean_absolute_difference_in_changes_between_members_as_percent_of_their_mean_size": 0.9}}}]}